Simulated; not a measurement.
{"formula": "Ba2ZnSbS5", "space_group": "Cmc2_1", "property": "plasma frequency and Fermi velocity", "method": {"name": "r²SCAN+rVV10", "program": "The DFT code and BoltzTraP2 26.3.1", "known_error": "In our tests on 28 metals, its plasma frequencies missed the measured ones by 13% in the median and were mostly too high, most of all in the magnets Fe and FeSn, at 1.7 and 2.6 times the measured."}, "notes": ["BoltzTraP2 interpolated the bands from 234 irreducible k-points. The sums over the Fermi surface are at 300 K, without spin–orbit coupling. The plasma frequency is Drude's, unscreened. All electrons are taken to have one mean free path λ, which isn't calculated. Correlations that make electrons heavier are left out."], "values": {"plasma_frequency_eV": 1.5, "rms_fermi_velocity_1e5_m_per_s": 2.6, "resistivity_times_mean_free_path_1e-16_ohm_m2": 63.1, "lowest_plasma_frequency_eV": 1.2, "highest_plasma_frequency_eV": 1.88, "resistivity_times_mean_free_path_along_best_axis_1e-16_ohm_m2": 50.2, "resistivity_times_mean_free_path_along_worst_axis_1e-16_ohm_m2": 80.0}, "structure": {"cell": {"a": 4.092, "b": 18.042, "c": 12.346}, "sites": [["Ba", "4a", 0, 0.1079, 0], ["Ba", "4a", 0, 0.125, 0.3837], ["Zn", "4a", 0, 0.4393, 0.2451], ["Sb", "4a", 0, 0.214, 0.6714], ["S", "4a", 0, 0.0623, 0.6494], ["S", "4a", 0, 0.282, 0.033], ["S", "4a", 0, 0.3047, 0.3118], ["S", "4a", 0, 0.3518, 0.6894], ["S", "4a", 0, 0.5, 0.4053]], "relaxed_in": "r²SCAN+rVV10", "starting_structure": "a calculated one from the Alexandria database"}, "ground_state": {"method": "r²SCAN+rVV10", "program": "dft", "energy_above_hull_meV_per_atom": 85, "magnetic_order": "none"}, "notes_on_the_results": {"notes": ["The plasma frequency is 1.88 eV along a, 1.31 along c and 1.20 along b, with a root mean square of 1.50. On their own k-mesh, these sums have 0.32 states per eV and atom at the Fermi level.", "The resistivity times λ is 50.2 × 10⁻¹⁶ Ω m² along a, 66.3 along c and 80.0 along b, with a harmonic mean of 63.1."]}, "run_times": {"this_property": ["r²SCAN+rVV10 single point with band energies, 5 runs (18 atoms, 120 k-points): from 21 s (bands at 48 k-points) to 90 s (bands at 320 k-points) on 16 vCPUs, summing to 4.3 min.", "BoltzTraP2, band interpolation and Boltzmann transport, 3 runs (18 atoms, 2 bands): from 3 s (48 irreducible k-points) to 3 s (234 irreducible k-points) on 4 vCPUs (AMD EPYC), summing to 9 s.", "Together these used 70 vCPU-minutes."]}}